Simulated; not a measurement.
{"formula": "C12H22O2", "space_group": "P2_1", "property": "effective masses", "method": {"name": "r²SCAN+rVV10 without spin–orbit coupling or phonons, as the bare bands' conductivity masses, averaged over each edge's carriers at 300 K", "program": "The DFT code and BoltzTraP2 26.3.1"}, "notes": ["A carrier's mass is the harmonic mean over directions.", "The distance to the next band is the least at one k-point, among the states within 0.1 eV of the edge.", "Values are capped at 50 mₑ. A heavier mass is only rough, and the interpolation's noise can make it far too light.", "Coordinates of k are in the reciprocal axes of the conventional cell.", "The remaining notes are on the crystal's structure and ground state.", "In a crystal of molecules, the gap in r²SCAN+rVV10 was typically 35 to 45% narrower than by G₀W₀ in our tests."], "values": {"electron_mass_mₑ": 3.1, "electron_masses_by_direction_mₑ": {"along b": 1.4, "along a": 3.9, "normal to the ab plane": "over 50"}, "electron_density_of_states_mass_mₑ": 5.7, "effective_density_of_conduction_states_at_300_K_per_cm3": 3.4e+20, "conduction_bottom_at": "near k = (0.5, 0.45, −0.47)", "distance_to_the_next_conduction_band_eV": 0.0, "hole_mass_mₑ": 5.6, "hole_masses_by_direction_mₑ": {"along a": 2.3, "along b": 10, "normal to the ab plane": "over 50"}, "hole_density_of_states_mass_mₑ": 7.4, "effective_density_of_valence_states_at_300_K_per_cm3": 5e+20, "valence_top_at": "zone-boundary point k = (0, 0, 0.5)", "distance_to_the_next_valence_band_eV": 0.0}, "structure": {"cell": {"a": 6.997, "b": 5.944, "c": 13.518, "beta": 92.75}, "sites": [["C", "2a", 0.006, 0, 0.289], ["C", "2a", 0.105, 0.7825, 0.8286], ["C", "2a", 0.08, 0.1607, 0.2092], ["C", "2a", 0.1714, 0.7102, 0.5133], ["C", "2a", 0.1713, 0.0406, 0.1226], ["C", "2a", 0.2038, 0.5717, 0.6928], ["C", "2a", 0.2201, 0.8094, 0.7372], ["C", "2a", 0.2229, 0.3286, 0.2561], ["C", "2a", 0.2567, 0.5463, 0.587], ["C", "2a", 0.3555, 0.9157, 0.1524], ["C", "2a", 0.3726, 0.3807, 0.5602], ["C", "2a", 0.4285, 0.7649, 0.0713], ["H", "2a", 0.0081, 0.8234, 0.2665], ["H", "2a", 0.0127, 0.7595, 0.1075], ["H", "2a", 0.054, 0.9443, 0.9494], ["H", "2a", 0.0158, 0.7231, 0.5175], ["H", "2a", 0.0961, 0.013, 0.357], ["H", "2a", 0.1547, 0.936, 0.6874], ["H", "2a", 0.183, 0.6673, 0.8795], ["H", "2a", 0.153, 0.4402, 0.3074], ["H", "2a", 0.2028, 0.6625, 0.4379], ["H", "2a", 0.2051, 0.1698, 0.0679], ["H", "2a", 0.2286, 0.8797, 0.5265], ["H", "2a", 0.2978, 0.4611, 0.7378], ["H", "2a", 0.2868, 0.433, 0.2], ["H", "2a", 0.3346, 0.8168, 0.2195], ["H", "2a", 0.337, 0.2406, 0.2983], ["H", "2a", 0.3677, 0.8607, 0.7548], ["H", "2a", 0.3296, 0.6263, 0.0544], ["H", "2a", 0.408, 0.3557, 0.4837], ["H", "2a", 0.4351, 0.2639, 0.6144], ["H", "2a", 0.4637, 1.0423, 0.1725], ["H", "2a", 0.4321, 0.1936, 0.9062], ["H", "2a", 0.4442, 0.859, 0.0027], ["O", "2a", 0.0352, 0.8986, 0.071], ["O", "2a", 0.073, 0.986, 0.8799]], "relaxed_in": "r²SCAN+rVV10", "starting_structure": "a measured one from the Crystallography Open Database"}, "ground_state": {"method": "r²SCAN+rVV10", "program": "dft", "energy_above_hull_meV_per_atom": 105, "magnetic_order": "none"}, "notes_on_the_results": {"notes": ["Electrons, whose edge lies at a point near k = (0.5, 0.45, −0.47): 1.40 mₑ along b, 3.94 along a and over 470 normal to the ab plane, with a harmonic mean of 3.10. Their density-of-states mass, with all bands and valleys, is 5.71 mₑ. At the edge's own wavevector, the next band lies 0.03 eV higher. Among the states within 0.1 eV of the edge, that vertical distance falls to zero.", "Holes, whose edge lies at the zone-boundary point k = (0, 0, 0.5): 2.30 mₑ along a, 10.1 along b and 190 normal to the ab plane, with a harmonic mean of 5.55. Their density-of-states mass, with all bands and valleys, is 7.36 mₑ. At the edge's own wavevector, the next band lies 0.35 eV lower. Among the states within 0.1 eV of the edge, that vertical distance falls to zero.", "The remaining notes are on the crystal's structure and ground state.", "Its volume ends 6% smaller than in the measured structure from which it began. The calculation leaves out thermal and zero-point expansion."], "on_the_method": {"known_error": "We have no test on crystals of molecules or on bands as narrow as its electrons' and holes', whose masses depend strongly on the functional, and whose real carriers often hop as small polarons."}}, "run_times": {"this_property": ["r²SCAN+rVV10 single point with band energies, 7 runs (72 atoms, 18 k-points): from 9 s (bands at 2 k-points) to 2.3 min (bands at 320 k-points) on 16 vCPUs (AMD EPYC), summing to 9.1 min.", "BoltzTraP2, band interpolation and Boltzmann transport (72 atoms, 6 bands, 683 irreducible k-points): 15 s on 4 vCPUs (AMD EPYC).", "Together these used 2.4 vCPU-hours."]}}